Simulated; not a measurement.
{"formula": "KIO3", "space_group": "R3c", "property": "lattice thermal conductivity", "of": {"temperature_K": 600}, "method": {"name": "the phonons' Boltzmann equation with three-phonon, four-phonon and isotope scattering, and wave-like tunnelling between branches, on forces from r²SCAN", "program": "The DFT code, phono3py 4.13 and FourPhonon 1.3, with our own scripts for the force constants", "known_error": "In our tests near 300 K, some in PBEsol, crystals that were too anharmonic for this method or had imaginary modes came out at 0.3 to 4 times the measured value."}, "notes": ["The crystal is taken as perfectly ordered, and any mixing of its elements on one kind of site, as in a solid solution, would usually lower the conductivity, and greatly if their masses differ widely.", "Wavevectors q are in the reciprocal axes of the conventional cell.", "The values leave out spin–orbit coupling.", "The remaining notes are on the crystal's structure and ground state.", "The gap in r²SCAN is typically 20 to 30% too narrow, by our tests.", "With spin–orbit coupling a gap in r²SCAN is usually too narrow, so it needn't be nearer the real one than the gap without."], "caution": "Some of these results are doubtful; see the notes after them.", "values": {"conductivity_W_per_m_K": null}, "structure": {"cell": {"a": 6.295, "c": 15.536}, "sites": [["K", "6a", 0, 0, 0], ["I", "6a", 0, 0, 0.2496], ["O", "18b", 0.047, 0.4632, 0.4711]], "relaxed_in": "r²SCAN", "starting_structure": "a calculated one from the Materials Project"}, "ground_state": {"method": "r²SCAN", "program": "dft", "energy_above_hull_meV_per_atom": 0, "magnetic_order": "none"}, "notes_on_the_results": {"notes": ["The conductivity isn't settled, since at 600 K the calculated widths of its phonons are on average 52.2% of their frequencies, counting none as over 100%, and we trust this perturbation theory only up to 8%. Without four-phonon scattering, whose calculated rates are unsure once they are so high, the mean width would be 23.6%. The fitted force constants give no imaginary phonon.", "The solution itself came to 0.54 W/(m K), as a mean over directions. That and the figures below may be far off, and count as no values. In our tests, crystals that were too anharmonic mostly came out at 0.4 to 0.9 times their measured conductivities, but CuI at 4 times. The force constants were fitted to the forces in 142 randomly displaced supercells, with Born charges found by perturbation theory with r²SCAN.", "By direction, the solution came to 0.63 W/(m K) in the plane of a and b, and 0.36 along c.", "The heat capacity is 2.19 MJ/(m³ K). In displacements as large as classical thermal motion's, the cubic forces are 24% of the harmonic ones. The strongest bonds set that figure, which says little of a loosely held atom. Over all the modes, most of which carry little heat, the phonons' widths are on average 52.2% of their frequencies, and would be 23.6% without four-phonon scattering. Four-phonon collisions make 61% of the scattering of those that carry the heat.", "Half of the heat is carried by phonons below 72 cm⁻¹, and nine tenths below 360, in a spectrum that reaches 810 and whose widest gap runs from 368 to 716. Half is carried by free paths of over 0.17 nm, in modes that hold 6.4% of the heat capacity. Half is carried by phonons that are faster than 1.4 km/s, and half by those that live longer than 0.17 ps. These medians follow whichever modes still carry the heat, so more scattering can raise them.", "By frequency, in steps of 100 cm⁻¹ from zero, the shares of the heat are 58, 13, 0, 19, 0, 0, 0 and 9%. By branch, counted from the lowest at each wavevector, the first 6 carry 18, 16, 9, 2, 7 and 2%, and the other 24 together 47%.", "These are the 8 modes with the largest shares of the heat on this mesh of 729 wavevectors, each with its number of equivalent wavevectors, its frequency, speed and lifetime, and their joint share: branch 2 at q = (1/9, 0, 0), ×6, 15 cm⁻¹, 2.1 km/s, 0.84 ps, 2.2%; branch 3 at q = (1/9, 0, 0), ×6, 24 cm⁻¹, 3.3 km/s, 0.32 ps, 2.0%; branch 1 at q = (1/9, 0, 0), ×6, 12 cm⁻¹, 1.9 km/s, 0.94 ps, 1.9%; branch 23 at q = (0, 1/9, 1/3), ×6, 349 cm⁻¹, 3.6 km/s, 0.36 ps, 1.6%; branch 2 at q = (0, 0, 1/3), ×2, 15 cm⁻¹, 2.0 km/s, 1.7 ps, 1.6%; branch 1 at q = (0, 0, 1/3), ×2, 15 cm⁻¹, 2.0 km/s, 1.7 ps, 1.6%; branch 3 at q = (0, 0, 1/3), ×2, 24 cm⁻¹, 3.3 km/s, 0.62 ps, 1.6%; branch 1 at q = (1/9, 0, 1/3), ×6, 16 cm⁻¹, 1.6 km/s, 1.1 ps, 1.5%. The modes nearest Γ also stand for the longer waves that the mesh misses, so their shares, and those of the lowest frequencies, depend on the mesh. The four-phonon rates are sampled at random, so the lifetime and share of a mode that is scattered mostly that way can be far off.", "It would be 36% higher without four-phonon scattering, the same with one isotope of each element, and the same by relaxation times, which treat every collision as resisting the flow. Tunnelling between modes gives 89% of it, or 0.48 W/(m K), which is left out of the shares of the heat above. In grains of 100 nm, whose walls scatter every phonon, it is 0.54 W/(m K), or 100% as much. That includes 0.48 W/(m K) of tunnelling, which was calculated again with the walls' scattering added to the modes' widths. Of the heat in those grains, tunnelling aside, half is carried below 73 cm⁻¹ and nine tenths below 360, and the lowest three branches carry 42%. With tunnelling, the conductivity within such a grain is 0.63 W/(m K) along a, 0.63 along b and 0.36 along c. Tunnelling isn't calculated again for the mean values without four-phonon scattering and with one isotope of each element, but is held at 0.48 W/(m K).", "By the fitted force constants, the lowest optical mode at Γ is 34 cm⁻¹, with 84% of its kinetic energy on O and 12% on I; and the lowest mode of the waves that double the cell, at q = (0, 1/2, 1), is 22 cm⁻¹, with 70% of its kinetic energy on O, 16% on I and 14% on K. Under 40 cm⁻¹ the fit can be off by tens of cm⁻¹, and can hide a weak instability. A mode can be low because its atoms are heavy, so these shares needn't show which atom is held most loosely.", "At 600 K its phonons are strongly damped. Heat then also shifts their frequencies, which is left out, and can change the value by a third or more.", "In its harmonic spectrum, by frozen waves, a mode at Γ or on the zone's boundary is too soft, beside the calculation's noise, to be sure of its frequency or that it's real."]}, "run_times": {"this_property": ["Drawing of randomly displaced supercells: 2 s on 4 vCPUs (AMD EPYC).", "r²SCAN single point, 134 runs: from 8 s (30 atoms, 4 k-points) to 25 s (40 atoms, 2×2×2 k-mesh) on 4 vCPUs (AMD EPYC), summing to 37 min.", "r²SCAN single point, 12 runs (50 atoms): from 9 s (2×2×2 k-mesh) to 12 s (12 k-points) on 16 vCPUs (AMD EPYC), summing to 2.1 min.", "r²SCAN DFPT permittivity and Born charges with their ground state (10 atoms, 4×4×4 k-mesh, further k-points of its own for the field's response): 20 s on 4 vCPUs (AMD EPYC 9R45).", "phono3py and FourPhonon, phonon Boltzmann transport with three-phonon scattering and randomly sampled four-phonon processes, after a fit of force constants to given forces (10 atoms, 729 three-phonon q-points): 3.5 min on 16 vCPUs (AMD EPYC).", "Together these used 4.0 vCPU-hours."]}}